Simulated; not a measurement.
{"material": "amorphous Si₂N₂O", "defect": "P in place of Si", "method": "These results are calculated by density functional theory, in the hybrid HSE06 unless a key names another functional. The film is modelled by 6 periodic cells, with no surface, which were chosen from 32 for a low energy, a wide gap and few dangling bonds. First the learned potential PET-MAD-S 1.6 quenched 1 from the melt at about 60 K/ps, with springs to keep hot anions from pairing; learned NEP potentials quenched 5 from the melt at about 4 K/ps and a chosen density, with springs against gas molecules, and the learned PET-MAD-S 1.6 annealed those. r²SCAN then aged each by keeping whichever of over 100 local disturbances lowered it, and r²SCAN+rVV10 relaxed it to zero stress. Plain r²SCAN then relaxed its atoms once more. Each site is a random Si atom of a cell. The film only relaxes about the defect, and isn't melted or annealed with it, so an impurity that was there during growth may be bonded otherwise. Our plane-wave PAW DFT code relaxed each charge at fixed volume and spin, first in r²SCAN (500 eV) from distorted starts and from the neighbouring charges' structures, and then in HSE06 (450 eV) from the best of those, at the k-point (¼, ¼, ¼), with Γ too for the band edges. Spin–orbit coupling and zero-point motion are left out. Charged cells have Kumagai and Oba's correction, and vertical levels that of Gake et al., both in our own code, with the film's dielectric constants from perturbation theory in r²SCAN, at Γ in one to three of its cells.", "known_error": "In our tests, mostly on vacancies, H and main-group guests in oxides and nitrides, a site's thermodynamic level in HSE06 moved by 0.05 eV in VASP at the same structures (root mean square), by 0.2 in a cell four times as large, and by 0.2 with 60% more starts, which moved a mean of six sites by 0.1. Most hardly moved, and a few by 1 eV or more. Those starts moved HSE06's vertical levels by 0.4 eV, and formation energies in both HSE06 and r²SCAN by 0.2, apart from two sites in Si₃N₄. Where we compared them, HSE06's gaps of such cells lay from about 1.5 eV under measured ones (SiO₂ and AlN) to about 1 over (Nb₂O₅), so whether a level near an edge is in a real film's gap isn't settled.", "check_against_measurements": "We found no measured level of an identified defect in an amorphous nitride. In HSE06, eleven vertical levels in amorphous oxides were 0.9 eV from measured absorption, photoemission and detrapping energies (root mean square), which misses our bar of 0.6, though an absorption also has the attraction that these leave out. The error in a change was 1.2 eV, against 2.1 for predicting none. HSE06's thermodynamic levels in two silicate glasses failed against redox potentials in melts: under 80% of pairs were in order, and changes were worse than predicting none. A melt compensates each charge and these cells don't, and the errors follow the defect's charge, by about 1 eV for each unit.", "definitions": "A level is the Fermi level at which two relaxed charges are equal in energy, whatever barrier lies between them. A vertical level keeps the atoms of its first charge, and has no attraction between electron and hole. Each method's edges are its own highest filled and lowest empty levels of the same cell with nothing added. They can be tail states, and they and the film's own traps can lie on the miscoordinated atoms that a fast quench leaves. U is the level at which a charge gains an electron less that at which it loses one. It is given only at sites where every carrier is on or beside the defect, and the spin on the P changes in both steps with no bond between anions made or broken, so its mean needn't be the difference of the mean levels. A carrier counts as spread if under about half of it lies in a sphere of 15 atoms' volume. So small a cell can't hold a shallow, hydrogen-like state. A state with no unpaired electron is spin-restricted. Each method has its own state of each charge, which is the lowest that it found, except that one with a spread carrier has to be 0.7 eV lower to count, and one with a carrier trapped elsewhere 0.5 eV. Charges that weren't tried can be lower, as the film itself can trap further carriers. A bond is any contact within 0.45 Å of the covalent radii's sum that no third atom bridges at over 80°. Formation energies have the Fermi level at the method's own valence edge, and exchange atoms with black P and Si. They leave out what the glass itself gained, where undoing the defect shows a gain. If the P held all the change, its formal valence would be the charge plus 4. An atom's spin or share is that in its Voronoi cell.", "charges_tried": ["+1", "0", "−1"], "site": "4 of 6", "place_angstrom": [6.31, 3.32, 1.07], "bonds_of_the_Si_that_was_there_in_r2scan": "O at 1.61, N at 1.70, N at 1.76, N at 1.79 Å", "the_host_cells_atoms_by_number_of_bonds_in_r2scan": {"N": {"2": 1, "3": 42, "4": 1}, "O": {"2": 21, "3": 1}, "Si": {"4": 43, "5": 1}}, "structure_before_relaxing_made_from_the_r2scan_host": {"lattice_angstrom": [[10.914, -0.054, 0.13], [-0.053, 10.966, 0.241], [0.13, 0.241, 10.804]], "positions_angstrom": {"N1": [7.07, 7.89, 7.65], "N2": [8.35, 8.56, 3.06], "N3": [9.15, 5.31, 3.82], "N4": [4.66, 2.95, 1.29], "N5": [0.16, 7.31, 9.92], "N6": [0.18, 7.77, 3.77], "N7": [9.4, 1.36, 2.13], "N8": [4.72, 7.59, 9.45], "N9": [7.15, 4.11, 5.3], "N10": [1.96, 6.48, 0.44], "N11": [10.13, 6.5, 1.86], "N12": [2.48, 6.41, 8.42], "N13": [0.32, 10.53, 9.38], "N14": [7.04, 9.57, 5.29], "N15": [10.69, 0.41, 7.08], "N16": [4.58, 2.88, 9.33], "N17": [0.65, 8.8, 1.21], "N18": [1.11, 5.06, 3.79], "N19": [4.57, 0.67, 7.57], "N20": [6.7, 1.43, 5.86], "N21": [6.26, 9.37, 9.93], "N22": [10.74, 10.15, 3.73], "N23": [9.74, 8.45, 8.15], "N24": [2.72, 9.41, 2.91], "N25": [6.81, 4.29, 10.28], "N26": [9.08, 0.67, 4.9], "N27": [0.22, 2.04, 4.36], "N28": [8.83, 8.58, 10.92], "N29": [4.14, 2.86, 6.56], "N30": [2.09, 1.67, 8.58], "N31": [4.63, 4.91, 4.65], "N32": [6.81, 4.12, 2.55], "N33": [9.22, 5.74, 6.67], "N34": [9.28, 2.9, 6.58], "N35": [4.42, 7.42, 1.33], "N36": [1.86, 0.17, 0.3], "N37": [9.03, 4.03, 0.93], "N38": [4.16, 11.0, 5.42], "N39": [3.83, 0.69, 2.48], "N40": [4.1, 5.25, 10.42], "N41": [7.07, 0.14, 3.15], "N42": [5.15, 9.08, 3.41], "N43": [2.75, 3.19, 3.56], "N44": [4.99, 5.14, 7.8], "O45": [4.12, 9.87, 0.55], "O46": [9.26, 8.27, 5.68], "O47": [2.71, 5.19, 6.16], "O48": [7.08, 1.91, 0.96], "O49": [8.5, 10.62, 9.13], "O50": [2.2, 10.32, 7.25], "O51": [0.53, 4.55, 7.42], "O52": [0.39, 3.21, 2.02], "O53": [0.66, 7.03, 6.59], "O54": [3.16, 6.91, 3.8], "O55": [2.4, 3.08, 10.89], "O56": [7.64, 10.5, 0.95], "O57": [7.62, 6.35, 1.67], "O58": [9.33, 3.99, 8.99], "O59": [6.92, 3.19, 7.84], "O60": [5.27, 2.46, 3.88], "O61": [7.24, 6.82, 5.12], "O62": [8.61, 6.26, 9.69], "O63": [4.64, 9.01, 7.33], "O64": [10.91, 2.27, 10.65], "O65": [2.31, 8.95, 9.78], "O66": [3.49, 5.1, 2.18], "Si67": [10.14, 1.57, 5.9], "Si68": [4.92, 8.69, 10.79], "Si69": [10.18, 0.81, 3.57], "Si70": [3.12, 10.66, 1.51], "Si71": [9.83, 4.28, 7.47], "Si72": [10.1, 2.67, 1.21], "Si73": [4.06, 10.4, 3.85], "Si74": [8.49, 4.71, 10.17], "Si75": [4.24, 4.56, 6.29], "Si76": [7.34, 8.14, 6.09], "Si77": [5.95, 3.99, 4.05], "Si78": [0.45, 7.12, 0.78], "Si79": [3.76, 2.05, 8.1], "Si80": [3.02, 5.13, 3.75], "Si81": [7.46, 0.29, 4.84], "Si82": [9.49, 7.61, 9.65], "Si83": [1.08, 3.31, 3.5], "Si84": [1.27, 9.93, 10.63], "Si85": [4.96, 1.43, 6.0], "Si86": [6.85, 9.4, 3.58], "Si87": [3.91, 3.59, 10.72], "Si88": [3.82, 10.33, 7.02], "Si89": [7.53, 2.85, 6.39], "Si90": [4.01, 2.37, 2.79], "Si91": [1.83, 7.37, 9.63], "Si92": [4.12, 6.09, 8.93], "Si93": [8.19, 5.49, 5.26], "Si94": [9.91, 10.19, 8.44], "Si95": [7.82, 0.76, 1.75], "Si96": [9.74, 8.76, 4.12], "Si97": [0.96, 9.08, 2.88], "Si98": [5.79, 8.5, 8.45], "Si99": [8.3, 4.97, 2.28], "Si100": [8.69, 7.56, 1.66], "Si101": [5.88, 3.93, 8.82], "Si102": [3.5, 6.02, 0.91], "Si103": [1.57, 5.78, 7.13], "Si104": [1.55, 1.88, 10.25], "Si105": [3.93, 7.98, 2.88], "Si106": [10.0, 7.32, 6.88], "Si107": [7.79, 9.88, 10.4], "Si108": [1.26, 0.34, 7.84], "Si109": [10.73, 6.05, 3.49], "P110": [6.31, 3.32, 1.07]}}, "gap_in_hse06_ev": 4.78, "gap_in_r2scan_ev": 3.81, "levels": [{"charges": "+1/0", "above_valence_edge_in_hse06_ev": 3.96, "below_conduction_edge_in_hse06_ev": 0.82, "above_valence_edge_in_r2scan_ev": 3.13}, {"charges": "0/−1", "above_valence_edge_in_hse06_ev": 1.68, "below_conduction_edge_in_hse06_ev": 3.1, "above_valence_edge_in_r2scan_ev": 1.15}, {"charges": "+1/−1", "above_valence_edge_in_hse06_ev": 2.82, "below_conduction_edge_in_hse06_ev": 1.96, "above_valence_edge_in_r2scan_ev": 2.14}], "vertical_levels": [{"from_charge": "0", "to_charge": "+1", "above_valence_edge_in_hse06_ev": -0.39, "below_conduction_edge_in_hse06_ev": 5.16, "notes_on_hse06": ["Here it lies within the valence band."]}, {"from_charge": "0", "to_charge": "−1", "above_valence_edge_in_hse06_ev": 2.99, "below_conduction_edge_in_hse06_ev": 1.79}, {"from_charge": "−1", "to_charge": "0", "above_valence_edge_in_hse06_ev": 0.52, "below_conduction_edge_in_hse06_ev": 4.26}], "u_by_charge_in_hse06_ev": {"0": -2.28}, "states_in_hse06": [{"charge": "+1", "unpaired_electrons": 0, "lowest_of_the_charges_tried_at_fermi_levels": "below 2.82 eV", "formation_energy_in_r2scan_ev": 0.86, "correction_included_in_hse06_ev": 0.27, "bonds_of_the_added_P": "O at 1.54, N at 1.61, N at 1.67, N at 1.71 Å", "unpaired_electrons_tried_in_either_method": [0], "starts": {"HSE06": 1, "r²SCAN": 8}, "largest_force_ev_per_angstrom": 0.009}, {"charge": "0", "unpaired_electrons": 1, "carriers": "on or beside the defect", "formation_energy_in_r2scan_ev": 3.99, "bonds_of_the_added_P": "O at 1.55, N at 1.69, N at 1.70 Å", "atoms_with_most_spin": [{"atom": "P110", "spin": 0.49}, {"atom": "N4", "spin": 0.19, "from_the_added_atom_angstrom": 2.6, "bonds": "Si at 1.72, Si at 1.77, Si at 1.82 Å"}], "other_minima": [{"uncorrected_energy_over_this_in_hse06_ev": 0.14, "unpaired_electrons": 1}], "unpaired_electrons_tried_in_either_method": [1], "starts": {"HSE06": 2, "r²SCAN": 12}, "largest_force_ev_per_angstrom": 0.015, "relaxed_positions_of_atoms_that_moved_over_0.15_angstrom": {"N4": [3.99, 2.25, 1.07], "N5": [0.28, 7.55, 9.97], "N17": [0.83, 8.93, 1.31], "N24": [2.65, 9.16, 3.48], "N30": [2.03, 1.73, 8.4], "N32": [6.8, 4.16, 2.4], "N36": [2.02, 0.41, 0.14], "N39": [3.63, 0.56, 2.67], "O45": [4.23, 10.1, 0.67], "O48": [6.94, 1.99, 1.0], "O52": [0.47, 3.04, 1.97], "O54": [3.16, 6.7, 3.7], "O55": [2.15, 3.42, 10.39], "O56": [7.6, 10.62, 0.87], "O60": [5.27, 2.5, 3.6], "O62": [8.8, 6.26, 9.71], "O65": [2.51, 9.02, 9.93], "O66": [3.64, 4.91, 2.11], "Si68": [4.82, 8.83, 10.84], "Si70": [3.48, 11.45, 1.2], "Si73": [3.91, 10.25, 3.94], "Si78": [0.54, 7.27, 0.84], "Si84": [1.44, 10.06, 10.71], "Si87": [3.74, 3.58, 10.61], "Si90": [3.84, 2.24, 2.83], "Si91": [1.94, 7.45, 9.7], "Si97": [1.02, 9.1, 3.04], "Si104": [1.46, 1.99, 10.05]}}, {"charge": "−1", "unpaired_electrons": 0, "carriers": "on or beside the defect", "lowest_of_the_charges_tried_at_fermi_levels": "above 2.82 eV", "formation_energy_in_r2scan_ev": 5.14, "correction_included_in_hse06_ev": 0.18, "bonds_of_the_added_P": "O at 1.60, N at 1.74, N at 1.76, Si at 2.63 Å", "unpaired_electrons_tried_in_either_method": [0, 2], "starts": {"HSE06": 1, "r²SCAN": 39}, "largest_force_ev_per_angstrom": 0.029, "relaxed_positions_of_atoms_that_moved_over_0.15_angstrom": {"N4": [3.83, 2.11, 1.14], "N5": [0.29, 7.59, 9.98], "N17": [0.84, 8.92, 1.33], "N24": [2.64, 9.1, 3.54], "N25": [6.96, 4.33, 10.22], "N32": [6.79, 4.16, 2.4], "N36": [1.96, 0.38, 0.17], "N39": [3.52, 0.49, 2.77], "O45": [4.17, 10.07, 0.73], "O48": [6.93, 2.04, 0.99], "O52": [0.48, 3.02, 1.98], "O54": [3.17, 6.65, 3.72], "O55": [2.27, 3.43, 10.41], "O56": [7.61, 10.65, 0.87], "O60": [5.25, 2.47, 3.6], "O62": [8.85, 6.27, 9.69], "O65": [2.5, 9.03, 9.93], "O66": [3.6, 4.88, 2.11], "Si68": [4.79, 8.82, 10.87], "Si70": [3.39, 11.4, 1.29], "Si73": [3.88, 10.21, 4.01], "Si74": [8.64, 4.73, 10.15], "Si78": [0.55, 7.28, 0.84], "Si80": [3.04, 4.97, 3.68], "Si84": [1.41, 10.05, 10.72], "Si90": [3.8, 2.17, 2.86], "Si91": [1.95, 7.46, 9.7], "Si97": [1.01, 9.08, 3.07], "Si104": [1.52, 2.04, 10.1], "Si105": [3.84, 7.92, 3.01], "P110": [6.19, 3.46, 0.91]}}]}